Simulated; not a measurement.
{"fragment": "CH3CHC", "formula": "C3H4", "face": "Ti₅Si₃(0001)", "about": "Part of a network of reactions for the thermal atomic layer deposition of Ti5Si3 on itself. The slab was cut from the crystal at rev-vdW-DF2's lattice (a = 7.444, c = 5.105 Å), and is 7.7 Å thick, with its lowest 53% of atoms held and Si and Ti outermost. In rev-vdW-DF2 it had the lowest surface energy of 13 endings of 3 low-index faces that aren't polar, each in its smallest cell, at chemical potentials midway between those of the film's equilibria with its two neighbouring solids. It's a magnet in rev-vdW-DF2, with up to 0.3 μB on an atom, and the learned potentials that proposed its structures take no spin. In rev-vdW-DF2's tests of this slab with Cl, CO and an adatom, a finer k-mesh than the energies' moved an energy of adsorption by up to 0.005 eV (0.2%), and more held layers by 0.08 eV (3.8%), where the percentages are of those energies' mean size. The moments lie in the slab's held underside, and the calculated crystal has none. They vary by a few μB a cell with the method and the k-mesh, at little cost in energy. r²SCAN+rVV10 would make the clean slab a stronger magnet, and 10 meV an atom lower than without spin, but that state isn't used.", "method": "Plane-wave PAW DFT. rev-vdW-DF2 made the structures and vibrations, from starts that learned potentials proposed, and r²SCAN+rVV10, optB88-vdW and RPBE are single points on those structures. optB88-vdW is close kin to rev-vdW-DF2, so their agreement shows little, and RPBE has no dispersion, so it binds large fragments too weakly. A star marks what is adsorbed. Each fragment is alone in its cell on a clean face, where a film that grows is crowded and rough. Energies are electronic, with no zero-point energy unless they say so. The slab is Ti54Si36, with its lowest 48 atoms held, in a cell of 1.44 nm² by 25 Å, with a dipole correction. Its k-mesh is 2×2 shifted for structures and 3×3 shifted for energies, which are extrapolated from a Gaussian smearing of 0.2 eV. Each energy had a search for lower electronic states. rev-vdW-DF2's also tested for a magnet, and the other methods have spin only where it found one. Free molecules and solids were relaxed in rev-vdW-DF2 too, in cells and meshes of their own, and each method has one cutoff for them and the slab. Atoms count as bonded within 1.22 times the sum of their covalent radii plus 0.1 Å, and hollows of different stacking aren't told apart. Wavenumbers are with the slab held still, so by the reduced mass the stretch of a bond to one of its atoms is too low, by up to about half where that atom is much the lighter.", "search": "The learned potential PET-MAD relaxed 112 starts, which were made by docking it at random sites. It then tried 64 changes to the lowest. Another learned potential relaxed 144 more starts. DFT relaxed 5 of the proposed structures.", "known_errors": ["Against 9 binding energies of H, O and small molecules on Ru, Rh and Ir, derived from measurements, the mean absolute error was 0.33 eV (29% of the mean size) in rev-vdW-DF2, 0.49 (43%) in r²SCAN+rVV10, 0.33 (29%) in optB88-vdW and 0.29 (25%) in RPBE. In rev-vdW-DF2, all of them were too strong. RPBE's error is mostly that of NH₃ and two alkanes, which it binds too weakly or not at all. In rev-vdW-DF2, 7 differences between them of over 0.2 eV (0.61 on average) were 25% off, and 100% had the right sign. So rev-vdW-DF2 missed our pass mark (0.2 eV and 25%, with differences under 50% off and 85% right in sign). Trends between faces are barely tested. No measured case had a halogen, a precursor or a large ligand, or was on Mo or a compound.", "A random 75 early fragments were searched again, about three times as hard and from another seed. In rev-vdW-DF2 that found a state over 0.1 eV lower (3% of a mean formation energy) in 6 of them, by at most 0.8 eV. The larger ones among them had had about 50 to 65 starts on PET-MAD, where later ones have 112."], "formation_energy_eV": {"reaction": "3 CH4(g) → CH3CHC* + 4 H2(g)", "rev-vdW-DF2": 1.66, "r²SCAN+rVV10": 1.96, "optB88-vdW": 1.71, "RPBE": 2.93, "range": "1.27 eV, 62% of their mean size (0.30 eV without RPBE)", "signs": "agree"}, "in_rev-vdW-DF2": {"bonded": "C to 1 Si and 3 Ti; C to 2 Ti; C to 1 Ti", "bonds_to_the_slab_Å": {"C1–Ti(s)": [2.0, 2.15, 2.52], "C1–Si(s)": [2.03], "C2–Ti(s)": [2.25, 2.49], "C4–Ti(s)": [2.61]}, "own_bonds_Å": {"C1–C2": 1.41, "C2–H3": 1.12, "C2–C4": 1.5, "C4–H5": 1.13, "C4–H6": 1.1, "C4–H7": 1.1}, "bader_charge_e": -1.5, "bader_charges_e": {"C1": -1.25, "C2": -0.27, "H3": -0.01, "C4": -0.02, "H5": -0.03, "H6": 0.04, "H7": 0.04}, "work_function_eV": {"clean": 4.54, "with_it": 4.24}, "d_band_centre_of_the_bonded_atoms_when_clean_eV": 0.95, "moment_of_the_cell_μB": {"clean": 2.07, "with_it": 0.82}, "largest_move_of_a_slab_atom_Å": 0.45, "wavenumbers_cm-1": "125 164 227 253 307 372 452 577 735 950 988 1048 1195 1340 1356 1391 1469 2594 2774 2943 3032", "poses_and_their_eV_above_it_on_the_structures_mesh": [["C to 1 Si and 3 Ti; C to 2 Ti; C to 1 Ti", 0.0], ["C to 1 Si and 3 Ti; C to 2 Ti; C to 1 Ti; H to 1 Ti", 0.02], ["C to 3 Ti; C to 2 Ti", 0.03], ["C to 3 Ti; C to 1 Ti", 0.23]], "structure_Å": "C1 0.00 0.00 0.90; C2 0.29 1.13 1.69; H3 1.34 1.30 2.02; C4 -0.75 1.88 2.48; H5 -1.62 2.26 1.86; H6 -0.33 2.77 2.98; H7 -1.23 1.22 3.22; Ti(s) 0.74 -1.49 -0.21; Ti(s) -1.00 1.62 -0.10; Ti(s) 1.88 1.25 -0.22; Si(s) -1.68 -0.83 0.13"}, "doubts": ["Some of these results are doubtful; see the notes after them."], "notes_on_the_results": {"doubts": ["It has no spin in r²SCAN+rVV10, which would make the slab a stronger magnet. Its energy includes rev-vdW-DF2's change with spin less the clean slab's, of -0.01 eV.", "It had the program's warning on its electronic state: unconfirmed state."]}, "run_times": ["a search for a fragment's poses with the learned potential PET-MAD (97 atoms): 482 s on 16 vCPUs (Intel Xeon).", "relaxations with a learned potential, and not DFT (97 atoms): 17 s on one shared H100.", "rev-vdW-DF2 relaxation of a slab, 6 runs (90 to 97 atoms): 360 to 1,627 s each on 16 vCPUs (AMD EPYC, Intel Xeon).", "rev-vdW-DF2 single point on a slab, with a search for lower electronic states, 6 runs (90 to 97 atoms): 38 to 9,352 s each on 16 vCPUs (AMD EPYC, Intel Xeon).", "r²SCAN+rVV10 single point on a slab, with a search for lower electronic states, 2 runs (90 to 97 atoms): 223 to 334 s each on 16 vCPUs (AMD EPYC, Intel Xeon).", "optB88-vdW single point on a slab, with a search for lower electronic states, 2 runs (90 to 97 atoms): 889 to 2,313 s each on 16 vCPUs (AMD EPYC, Intel Xeon).", "RPBE single point on a slab, with a search for lower electronic states, 2 runs (90 to 97 atoms): 668 to 1,175 s each on 16 vCPUs (AMD EPYC).", "rev-vdW-DF2 force constants of an adsorbate by finite differences in the DFT code, 2 runs (97 atoms): 1,208 to 1,852 s each on 16 vCPUs (AMD EPYC, Intel Xeon)."]}